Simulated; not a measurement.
{"formula": "BaSrCaWO6", "space_group": "F-43m", "property": "effective masses", "method": {"name": "r²SCAN without spin–orbit coupling or phonons, as the bare bands' conductivity masses, averaged over each edge's carriers at 300 K", "program": "The DFT code and BoltzTraP2 26.3.1", "known_error": "In our tests against HSE06 with spin–orbit coupling, r²SCAN's mean masses were 8% off for the electrons of 12 semiconductors and 13% off for the holes of nine, which were mostly too light."}, "notes": ["The distance to the next band is the least at one k-point, among the states within 0.1 eV of the edge.", "The remaining notes are on the crystal's structure and ground state.", "In a wide-gap oxide of Ti, V, Nb, Ta, Mo or W, the gap in r²SCAN is typically 0 to 15% below the measured edge of absorption, by our tests."], "structure": {"cell": {"a": 8.336}, "sites": [["Ba", "4a", 0, 0, 0], ["Sr", "4b", 0.5, 0.5, 0.5], ["Ca", "4c", 0.25, 0.25, 0.25], ["W", "4d", 0.75, 0.75, 0.75], ["O", "24g", 0.52, 0.25, 0.25]], "relaxed_in": "r²SCAN", "starting_structure": "a calculated one from the Materials Project"}, "values": {"electron_mass_mₑ": 0.9, "electron_density_of_states_mass_mₑ": 2.5, "effective_density_of_conduction_states_at_300_K_per_cm3": 9.9e+19, "conduction_bottom_at": "X", "distance_to_the_next_conduction_band_eV": 0.78, "hole_mass_mₑ": 2.4, "hole_density_of_states_mass_mₑ": 7.3, "effective_density_of_valence_states_at_300_K_per_cm3": 4.9e+20, "valence_top_at": "Γ", "distance_to_the_next_valence_band_eV": 0.0}, "ground_state": {"method": "r²SCAN", "program": "dft", "energy_above_hull_meV_per_atom": 38, "magnetic_order": "none"}, "notes_on_the_results": {"notes": ["Three bands meet at the valence top, to within 5 meV.", "The remaining notes are on the crystal's structure and ground state.", "Another structure of this formula, one from the Materials Project in space group Cm, lies 25 meV per atom below the crystal."]}, "run_times": {"this_property": ["r²SCAN single point with band energies, 2 runs (10 atoms, 4×4×4 k-mesh): 6 s (bands at 20 k-points) and 16 s (bands at 112 k-points) on 4 vCPUs (AMD EPYC).", "r²SCAN single point with band energies, 3 runs (10 atoms, 4×4×4 k-mesh): from 7 s (bands at 175 k-points) to 10 s (bands at 320 k-points) on 16 vCPUs (AMD EPYC), summing to 26 s.", "BoltzTraP2, band interpolation and Boltzmann transport (10 atoms, 9 bands, 279 irreducible k-points): 8 s on 4 vCPUs (AMD EPYC).", "Together these used 8.9 vCPU-minutes."]}}